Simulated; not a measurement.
{"formula": "Sr4Ca3Sn3N2", "space_group": "Cmmm", "property": "electric field gradients and quadrupole couplings", "method": {"name": "r²SCAN", "program": "dft", "known_error": "In our tests on 74 crystals, 83 quadrupole couplings of various elements lay typically 10% from the measured ones, and within 25% four times in five, though small ones can be far off."}, "notes": ["The gradients are for atoms at rest. Vzz is the tensor's principal value of largest size. A coupling is the size of eQVzz/h, for the isotope's tabulated quadrupole moment Q (Stone, IAEA, INDC(NDS)-0833, 2021). A site's number counts its element's sites in the structure's order.", "Spin–orbit coupling is left out, which can move the gradients at and beside Sn. In our tests it moved some heavy elements' by next to nothing, and Bi's in Bi₂Se₃ by over half."], "caution": "Some of these results are doubtful; see the notes after them.", "structure": {"cell": {"a": 4.881, "b": 25.089, "c": 5.271}, "sites": [["Sr", "4i", 0, 0.1963, 0], ["Sr", "4j", 0, 0.0945, 0.5], ["Ca", "2a", 0, 0, 0], ["Ca", "4i", 0, 0.4079, 0], ["Sn", "2c", 0.5, 0, 0.5], ["Sn", "4j", 0, 0.2897, 0.5], ["N", "4i", 0, 0.0993, 0]], "relaxed_in": "r²SCAN", "starting_structure": "a calculated one from the Open Quantum Materials Database"}, "values": {"sites": {"Sr1": {"Vzz_1e21_V_per_m2": -8.43, "asymmetry": 0.15, "isotope": "87Sr", "quadrupole_coupling_size_MHz": 62.2, "highest_NQR_line_MHz": 10.3}, "Sr2": {"Vzz_1e21_V_per_m2": -15.9, "asymmetry": 0.21, "isotope": "87Sr", "quadrupole_coupling_size_MHz": 117, "highest_NQR_line_MHz": 19.5}, "Ca1": {"Vzz_1e21_V_per_m2": -7.61, "asymmetry": 0.08, "isotope": "43Ca", "quadrupole_coupling_size_MHz": 7.51, "highest_NQR_line_MHz": 1.61}, "Ca2": {"Vzz_1e21_V_per_m2": -9.24, "asymmetry": 0.05, "isotope": "43Ca", "quadrupole_coupling_size_MHz": 9.11, "highest_NQR_line_MHz": 1.95}, "Sn1": {"Vzz_1e21_V_per_m2": -5.75, "asymmetry": 0.88}, "Sn2": {"Vzz_1e21_V_per_m2": -26.7, "asymmetry": 0.31}, "N": {"Vzz_1e21_V_per_m2": -0.54, "asymmetry": 0.38, "Vzz_axis": "along b (along its bonds to Ca and Sr)", "isotope": "14N", "quadrupole_coupling_size_MHz": 0.267, "highest_NQR_line_MHz": 0.225}}}, "ground_state": {"method": "r²SCAN", "program": "dft", "energy_above_hull_meV_per_atom": 2, "magnetic_order": "none"}, "notes_on_the_results": {"notes": ["By Löwdin's projections, N's p orbital along the axis of Vzz holds 1.44 electrons, and the two across it 1.43 each on average. These counts move charge from anions to cations, so they compare only between sites with like neighbours, and to about 0.03 electron. In our tests an imbalance of under 0.2 electron followed the gradient poorly.", "At Sr1, Sr2, Ca1, Ca2, Sn1 and Sn2, a coarser mesh of k-points may change the gradient by up to a quarter, or by 0.04 × 10²¹ V/m² where it is small.", "Where the asymmetry is near 1, Vzz's sign and axis say little.", "The remaining notes are on the crystal's structure and ground state.", "The ground state's bands, in r²SCAN, touch or overlap only slightly, and that functional can close a real gap."]}, "run_times": {"this_property": ["r²SCAN single point with electric field gradients, 2 runs (12 atoms): 11 s (320 k-points) and 15 s (640 k-points) on 16 vCPUs (AMD EPYC).", "r²SCAN single point (12 atoms, 320 k-points): 15 s on 16 vCPUs (AMD EPYC).", "Together these used 11 vCPU-minutes."]}}